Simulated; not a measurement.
{"series": "surface segregation, as the crystal changes (dopant: S; face: (001)-2×1; cover: Cl)", "what_changes": "the crystal", "about": "These values are gathered from the members' own records, and the series may have further members that aren't given here. A pair of members is compared in the methods that have both. The methods disagree on it if two put it in opposite orders, each by more than any stated margin, and it's otherwise too close to tell if one is within that margin. Signs are counted likewise. A percentage is null where the mean size is within the margin. Agreement between methods doesn't show that they're right.", "quantities": [{"quantity": "the segregation energy from a deep layer to the lowest site in the second outermost layer of the atoms that it replaces, with any cover left in place, in eV", "methods_and_checks": ["Plane-wave PAW DFT on slabs in the DFT code, with no zero-point terms. The structures were relaxed with r²SCAN+rVV10, and any other method is a single point on those. This sort of step missed our check against measurements. Against 6 measured segregation enthalpies on Si(001) and Ge(001), r²SCAN+rVV10 was off by 0.29 eV on average (53% of their mean size), and too low in 4. On the same structures the error was 0.30 eV (53%) in HSE06-D3(BJ), 0.26 eV (47%) in rev-vdW-DF2, 0.28 eV (51%) in RPBE. Of 9 differences over 0.3 eV between those cases, r²SCAN+rVV10 had the right sign in 8, and was off by 0.39 eV (72%) on average. The references are all one laboratory's, from growth that may not have reached equilibrium, and no compound was checked. RPBE has no dispersion term, so can put a state that dispersion binds, as it does a large adsorbed molecule, far too high. The methods' agreement is therefore also counted without it. "], "members": [{"member": "Ge, in a cell of four dimers", "note": "Its own record lists a doubt.", "r²SCAN+rVV10": -0.56, "HSE06-D3(BJ)": -0.73, "rev-vdW-DF2": -0.46, "RPBE": -0.5}, {"member": "Si", "note": "Its own record lists a doubt. The program warned of one of its states in HSE06-D3(BJ).", "r²SCAN+rVV10": -0.31, "HSE06-D3(BJ)": -0.47, "rev-vdW-DF2": -0.19, "RPBE": -0.18}], "agreement": {"margin": 0.03, "all methods but RPBE": {"on_each_member's_sign": {"agree": 2, "disagree": 0}, "on_each_pair's_order": {"agree": 1, "disagree": 0}}, "all methods": {"on_each_member's_sign": {"agree": 2, "disagree": 0}, "on_each_pair's_order": {"agree": 1, "disagree": 0}}, "HSE06-D3(BJ) against r²SCAN+rVV10": {"on_each_member's_sign": {"agree": 2, "disagree": 0}, "on_each_pair's_order": {"agree": 1, "disagree": 0}, "mean_difference": -0.165, "mean_absolute_difference_as_percent_of_the_mean_size": 37.9, "mean_absolute_difference_in_changes_between_members_as_percent_of_their_mean_size": 4.0}, "rev-vdW-DF2 against r²SCAN+rVV10": {"on_each_member's_sign": {"agree": 2, "disagree": 0}, "on_each_pair's_order": {"agree": 1, "disagree": 0}, "mean_difference": 0.11, "mean_absolute_difference_as_percent_of_the_mean_size": 25.3, "mean_absolute_difference_in_changes_between_members_as_percent_of_their_mean_size": 8.0}, "RPBE against r²SCAN+rVV10": {"on_each_member's_sign": {"agree": 2, "disagree": 0}, "on_each_pair's_order": {"agree": 1, "disagree": 0}, "mean_difference": 0.095, "mean_absolute_difference_as_percent_of_the_mean_size": 21.8, "mean_absolute_difference_in_changes_between_members_as_percent_of_their_mean_size": 28.0}}}, {"quantity": "the segregation energy from a deep layer to a bare top site, whose covering atom goes to the gas as half a molecule, in eV", "methods_and_checks": ["Plane-wave PAW DFT on slabs in the DFT code, with no zero-point terms. The structures were relaxed with r²SCAN+rVV10, and any other method is a single point on those. This sort of step missed our check against measurements. Against 6 measured segregation enthalpies on Si(001) and Ge(001), r²SCAN+rVV10 was off by 0.29 eV on average (53% of their mean size), and too low in 4. On the same structures the error was 0.30 eV (53%) in HSE06-D3(BJ), 0.26 eV (47%) in rev-vdW-DF2, 0.28 eV (51%) in RPBE. Of 9 differences over 0.3 eV between those cases, r²SCAN+rVV10 had the right sign in 8, and was off by 0.39 eV (72%) on average. The references are all one laboratory's, from growth that may not have reached equilibrium, and no compound was checked. RPBE has no dispersion term, so can put a state that dispersion binds, as it does a large adsorbed molecule, far too high. The methods' agreement is therefore also counted without it. "], "members": [{"member": "Ge, in a cell of four dimers", "note": "Its own record lists a doubt.", "r²SCAN+rVV10": 0.13, "HSE06-D3(BJ)": 0.05, "rev-vdW-DF2": 0.15, "RPBE": -0.19}, {"member": "Si", "note": "Its own record lists a doubt. The program warned of one of its states in HSE06-D3(BJ).", "r²SCAN+rVV10": 0.39, "HSE06-D3(BJ)": 0.23, "rev-vdW-DF2": 0.45, "RPBE": 0.06}], "agreement": {"margin": 0.03, "all methods but RPBE": {"on_each_member's_sign": {"agree": 2, "disagree": 0}, "on_each_pair's_order": {"agree": 1, "disagree": 0}}, "all methods": {"on_each_member's_sign": {"agree": 1, "disagree": 1}, "on_each_pair's_order": {"agree": 1, "disagree": 0}}, "HSE06-D3(BJ) against r²SCAN+rVV10": {"on_each_member's_sign": {"agree": 2, "disagree": 0}, "on_each_pair's_order": {"agree": 1, "disagree": 0}, "mean_difference": -0.12, "mean_absolute_difference_as_percent_of_the_mean_size": 46.2, "mean_absolute_difference_in_changes_between_members_as_percent_of_their_mean_size": 30.8}, "rev-vdW-DF2 against r²SCAN+rVV10": {"on_each_member's_sign": {"agree": 2, "disagree": 0}, "on_each_pair's_order": {"agree": 1, "disagree": 0}, "mean_difference": 0.04, "mean_absolute_difference_as_percent_of_the_mean_size": 15.4, "mean_absolute_difference_in_changes_between_members_as_percent_of_their_mean_size": 15.4}, "RPBE against r²SCAN+rVV10": {"on_each_member's_sign": {"agree": 1, "disagree": 1}, "on_each_pair's_order": {"agree": 1, "disagree": 0}, "mean_difference": -0.325, "mean_absolute_difference_as_percent_of_the_mean_size": 125.0, "mean_absolute_difference_in_changes_between_members_as_percent_of_their_mean_size": 3.8}}}]}